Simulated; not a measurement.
{"material": "amorphous Ga₀.₈Al₀.₂O₁.₅ on monolayer MoTe₂", "family": "amorphous insulators on monolayer channels", "design": {"channel": "MoTe2", "host": "Ga", "guest": "Al", "share": 0.2, "nitrogen": 0}, "what": "one cell of amorphous Ga₀.₈Al₀.₂O₁.₅", "formula": "Al10Ga40O75", "method": "Quenched from the melt with the learned potential PET-MAD, which also gave the vibrations, and relaxed with its cell in r²SCAN (our DFT code). The gap with vibrations is from one snapshot, so its difference from the gap at rest is noisy. A gap is at Γ. It passes over one filled level for every 20 anions, and up to as many empty ones that are spread over fewer than ten atoms. The optical permittivity is from r²SCAN in VASP.", "check_against_measurements": {"summary": "This method failed its check, against 20 barriers for holes by photoemission on MoS₂ and WS₂ of one or more layers. A change of insulator was 1.31 eV off (root mean square), where 0.5 was allowed and predicting no change gives 1.28. The values were 1.0 eV off, and the worst, one each of TiO₂ and ZnO, 2.5 eV. Three changes of channel on silica were 0.95 eV off, against 0.57. Six conduction edges by internal photoemission were from 0.4 eV too low to 1.4 eV too high. These figures are from before hydrogen was tethered to the anions in the melt. The channel's gap, which the barrier for electrons subtracts, is unchecked, as are the density, the permittivity and the bonds.", "properties": {}}, "caveats": ["By our own rule, a cell is partly crystallised if its cations' strongest Bragg peak is over half a perfect crystal's. Glassy ones have 0.15 to 0.4 of it, and some lie between.", "The hybrid's gaps of these glasses can miss those of real films by about 2 eV either way. Silica's is 9.9 eV against a measured 8.9 (Afanas'ev and Stesmans, 2000)."], "quench_ps": 13.8, "partly_crystallised": false, "density_g_cm3": 4.467, "optical_permittivity_zz": 3.155, "gap_ev": {"r2scan": 2.724, "hse06": 3.884, "dielectric_dependent_pbe0": 5.303, "dielectric_dependent_pbe0_with_vibrations": 5.16}, "cations": {"Al": {"anions_around": 4.4, "median_bond_angstrom": 1.785}, "Ga": {"anions_around": 4.425, "median_bond_angstrom": 1.88}}, "largest_force_left_ev_angstrom": 0.025, "structure_from_learned_potential": {"lattice_angstrom": [[11.663, 0.0, 0.0], [0.0, 11.663, 0.0], [0.0, 0.0, 11.663]], "sites_fractional": [["Ga", 0.0188, 0.6849, 0.4601], ["O", 0.2722, 0.6679, 0.2469], ["O", 0.8764, 0.5566, 0.9785], ["O", 0.6602, 0.2392, 0.9634], ["O", 0.6922, 0.8697, 0.3969], ["O", 0.2535, 0.0637, 0.8039], ["O", 0.7708, 0.3268, 0.4055], ["Ga", 0.0893, 0.9311, 0.3397], ["O", 0.0607, 0.8993, 0.1937], ["O", 0.5125, 0.5188, 0.6356], ["O", 0.9107, 0.5296, 0.458], ["O", 0.4625, 0.373, 0.028], ["O", 0.0685, 0.4024, 0.5593], ["O", 0.1308, 0.8046, 0.4177], ["Ga", 0.364, 0.1883, 0.8099], ["O", 0.9234, 0.7577, 0.8324], ["Ga", 0.0931, 0.7799, 0.8513], ["Ga", 0.2775, 0.7099, 0.4042], ["Ga", 0.447, 0.4938, 0.3], ["Ga", 0.8467, 0.557, 0.6099], ["O", 0.5016, 0.1269, 0.8194], ["Ga", 0.815, 0.2297, 0.9843], ["Ga", 0.1942, 0.4708, 0.4828], ["Al", 0.4675, 0.5343, 0.0109], ["Ga", 0.5305, 0.9396, 0.0774], ["Ga", 0.5813, 0.1141, 0.501], ["Ga", 0.8383, 0.858, 0.322], ["O", 0.5531, 0.9777, 0.5785], ["O", 0.3327, 0.4101, 0.2215], ["Al", 0.0398, 0.2688, 0.8604], ["Ga", 0.0903, 0.231, 0.5702], ["Ga", 0.438, 0.8688, 0.5566], ["O", 0.9599, 0.5361, 0.7372], ["O", 0.9207, 0.0065, 0.7658], ["Ga", 0.4302, 0.3063, 0.5404], ["Ga", 0.555, 0.165, 0.2287], ["Al", 0.1565, 0.8879, 0.0859], ["O", 0.4104, 0.8235, 0.4054], ["O", 0.0853, 0.8612, 0.7116], ["O", 0.095, 0.6397, 0.9298], ["Ga", 0.6686, 0.8677, 0.552], ["O", 0.8375, 0.3891, 0.6087], ["Al", 0.6044, 0.3456, 0.0554], ["O", 0.8922, 0.7146, 0.351], ["Ga", 0.8631, 0.1136, 0.4152], ["O", 0.4549, 0.9352, 0.9477], ["Al", 0.7844, 0.4937, 0.0823], ["O", 0.9614, 0.3284, 0.3209], ["O", 0.3962, 0.1583, 0.495], ["O", 0.6483, 0.4865, 0.0208], ["Ga", 0.337, 0.3056, 0.0971], ["Ga", 0.3777, 0.4646, 0.7107], ["O", 0.176, 0.2461, 0.4263], ["Al", 0.2567, 0.122, 0.4591], ["Al", 0.8742, 0.6153, 0.8368], ["O", 0.6948, 0.5283, 0.5062], ["O", 0.2233, 0.0318, 0.34], ["O", 0.2329, 0.0208, 0.0818], ["O", 0.4038, 0.1723, 0.1762], ["Ga", 0.7778, 0.0357, 0.1555], ["O", 0.7922, 0.8867, 0.1787], ["O", 0.1684, 0.6247, 0.5006], ["Ga", 0.7952, 0.0466, 0.6759], ["Ga", 0.7806, 0.5925, 0.3617], ["O", 0.2915, 0.2342, 0.9517], ["O", 0.1656, 0.0822, 0.5745], ["O", 0.498, 0.8344, 0.1888], ["O", 0.0999, 0.2737, 0.7247], ["Ga", 0.5458, 0.61, 0.5033], ["Al", 0.6511, 0.3798, 0.4754], ["O", 0.2747, 0.7994, 0.0651], ["O", 0.233, 0.5146, 0.7559], ["O", 0.6375, 0.2949, 0.1938], ["O", 0.8894, 0.282, 0.8544], ["O", 0.9382, 0.9695, 0.3921], ["Ga", 0.2004, 0.9691, 0.6821], ["O", 0.4826, 0.576, 0.17], ["O", 0.0566, 0.1426, 0.9376], ["Al", 0.9156, 0.3669, 0.4692], ["O", 0.1581, 0.4674, 0.3339], ["Ga", 0.5589, 0.8003, 0.3313], ["O", 0.5788, 0.0825, 0.3518], ["O", 0.3019, 0.5356, 0.0258], ["Ga", 0.245, 0.5957, 0.8941], ["O", 0.3084, 0.8772, 0.6278], ["O", 0.0744, 0.9048, 0.9545], ["O", 0.7874, 0.5006, 0.2322], ["Ga", 0.3711, 0.8069, 0.9319], ["O", 0.0801, 0.4825, 0.1388], ["Ga", 0.1132, 0.324, 0.2885], ["O", 0.0813, 0.4063, 0.8956], ["O", 0.518, 0.3947, 0.4021], ["Ga", 0.2211, 0.5262, 0.1893], ["O", 0.5893, 0.2652, 0.5592], ["O", 0.4013, 0.3062, 0.7136], ["Ga", 0.961, 0.0137, 0.9174], ["O", 0.7748, 0.888, 0.6621], ["O", 0.6208, 0.0568, 0.1203], ["O", 0.7521, 0.0772, 0.5246], ["O", 0.9177, 0.7136, 0.5852], ["O", 0.4627, 0.6938, 0.9945], ["O", 0.944, 0.2103, 0.514], ["O", 0.8223, 0.146, 0.262], ["O", 0.653, 0.3664, 0.7798], ["Ga", 0.393, 0.7116, 0.1449], ["Ga", 0.2608, 0.1096, 0.2083], ["O", 0.3185, 0.4168, 0.5562], ["Ga", 0.6053, 0.5181, 0.768], ["Ga", 0.2079, 0.1008, 0.9517], ["O", 0.6237, 0.6574, 0.356], ["Al", 0.6076, 0.2235, 0.8203], ["O", 0.8402, 0.3443, 0.0892], ["O", 0.4046, 0.5965, 0.4206], ["O", 0.4677, 0.5215, 0.8486], ["Ga", 0.0315, 0.512, 1.0], ["O", 0.7469, 0.5919, 0.752], ["O", 0.8482, 0.0769, 0.0138], ["Ga", 0.7942, 0.3121, 0.7305], ["Ga", 0.8096, 0.3191, 0.2499], ["Ga", 0.0898, 0.4444, 0.7244], ["O", 0.1847, 0.2432, 0.1712], ["O", 0.7289, 0.1658, 0.747], ["Ga", 0.9248, 0.8343, 0.6925], ["O", 0.5575, 0.7546, 0.5779], ["O", 0.2613, 0.7477, 0.8372]]}, "structure_after_r2scan": {"lattice_angstrom": [[11.388, -0.049, -0.122], [-0.049, 11.792, -0.124], [-0.122, -0.124, 11.792]], "sites_fractional": [["Ga", 0.0135, 0.6859, 0.4613], ["O", 0.2684, 0.6674, 0.245], ["O", 0.877, 0.5564, 0.9761], ["O", 0.661, 0.2386, 0.9613], ["O", 0.6893, 0.8667, 0.3944], ["O", 0.2502, 0.0637, 0.8039], ["O", 0.7685, 0.3329, 0.4022], ["Ga", 0.0888, 0.9267, 0.3349], ["O", 0.0622, 0.8958, 0.1889], ["O", 0.5074, 0.5245, 0.6425], ["O", 0.9077, 0.5311, 0.4584], ["O", 0.461, 0.3713, 0.0303], ["O", 0.0664, 0.4028, 0.5578], ["O", 0.1273, 0.8029, 0.4138], ["Ga", 0.359, 0.1919, 0.8096], ["O", 0.9233, 0.7577, 0.8309], ["Ga", 0.097, 0.7809, 0.8498], ["Ga", 0.273, 0.7094, 0.4013], ["Ga", 0.449, 0.4941, 0.3023], ["Ga", 0.8394, 0.5572, 0.6098], ["O", 0.4976, 0.1276, 0.8159], ["Ga", 0.8201, 0.2303, 0.9828], ["Ga", 0.1924, 0.4762, 0.4843], ["Al", 0.4713, 0.5303, 0.0149], ["Ga", 0.543, 0.9292, 0.0869], ["Ga", 0.5777, 0.1163, 0.5009], ["Ga", 0.8338, 0.8566, 0.3176], ["O", 0.5508, 0.979, 0.5722], ["O", 0.3316, 0.4107, 0.2188], ["Al", 0.0463, 0.2701, 0.8603], ["Ga", 0.0915, 0.2332, 0.5693], ["Ga", 0.4348, 0.8682, 0.5549], ["O", 0.9571, 0.5366, 0.7353], ["O", 0.9252, 0.0126, 0.7667], ["Ga", 0.4284, 0.3071, 0.5401], ["Ga", 0.5597, 0.1659, 0.2293], ["Al", 0.16, 0.8879, 0.0835], ["O", 0.4054, 0.82, 0.4043], ["O", 0.0842, 0.8601, 0.7117], ["O", 0.0968, 0.6419, 0.9255], ["Ga", 0.6692, 0.8716, 0.5477], ["O", 0.8309, 0.3883, 0.6061], ["Al", 0.6066, 0.3432, 0.0549], ["O", 0.8896, 0.7158, 0.3488], ["Ga", 0.8611, 0.112, 0.4138], ["O", 0.4737, 0.9266, 0.9523], ["Al", 0.7897, 0.4938, 0.082], ["O", 0.9628, 0.3321, 0.3227], ["O", 0.3983, 0.1578, 0.4947], ["O", 0.6475, 0.4845, 0.0228], ["Ga", 0.3363, 0.303, 0.0993], ["Ga", 0.3743, 0.4622, 0.7118], ["O", 0.1773, 0.2424, 0.4278], ["Al", 0.2553, 0.1179, 0.4597], ["Al", 0.8749, 0.6157, 0.8375], ["O", 0.691, 0.5299, 0.5156], ["O", 0.2226, 0.0306, 0.3382], ["O", 0.2372, 0.0203, 0.0824], ["O", 0.4043, 0.1762, 0.1805], ["Ga", 0.7843, 0.0381, 0.1544], ["O", 0.787, 0.8889, 0.1755], ["O", 0.1651, 0.6275, 0.5003], ["Ga", 0.7987, 0.0494, 0.675], ["Ga", 0.7803, 0.5914, 0.3595], ["O", 0.2893, 0.2329, 0.9528], ["O", 0.1641, 0.0835, 0.5745], ["O", 0.4998, 0.8277, 0.1929], ["O", 0.0996, 0.2761, 0.7231], ["Ga", 0.5421, 0.6091, 0.5105], ["Al", 0.6531, 0.3813, 0.4814], ["O", 0.2794, 0.7999, 0.0632], ["O", 0.2306, 0.5185, 0.7533], ["O", 0.6402, 0.2952, 0.1921], ["O", 0.8916, 0.2829, 0.8543], ["O", 0.937, 0.9692, 0.3863], ["Ga", 0.1963, 0.9712, 0.681], ["O", 0.4841, 0.5743, 0.174], ["O", 0.0591, 0.1462, 0.9375], ["Al", 0.9157, 0.3688, 0.469], ["O", 0.161, 0.4647, 0.3353], ["Ga", 0.5544, 0.7898, 0.3344], ["O", 0.5864, 0.0895, 0.3524], ["O", 0.3017, 0.5405, 0.0269], ["Ga", 0.2508, 0.5972, 0.8925], ["O", 0.3028, 0.8799, 0.6226], ["O", 0.0786, 0.9083, 0.9515], ["O", 0.7893, 0.5015, 0.2304], ["Ga", 0.3822, 0.8031, 0.9348], ["O", 0.0739, 0.4861, 0.1369], ["Ga", 0.1171, 0.3198, 0.2938], ["O", 0.0854, 0.4091, 0.8931], ["O", 0.5161, 0.3958, 0.4063], ["Ga", 0.2176, 0.5244, 0.192], ["O", 0.5904, 0.2678, 0.5608], ["O", 0.3955, 0.3055, 0.713], ["Ga", 0.9629, 0.0169, 0.9167], ["O", 0.7746, 0.8923, 0.6615], ["O", 0.6228, 0.0574, 0.1232], ["O", 0.7538, 0.0747, 0.5246], ["O", 0.9113, 0.7125, 0.5848], ["O", 0.4702, 0.6888, 0.9985], ["O", 0.9423, 0.213, 0.5105], ["O", 0.827, 0.148, 0.2622], ["O", 0.6521, 0.3663, 0.7816], ["Ga", 0.3909, 0.7051, 0.1428], ["Ga", 0.2609, 0.1092, 0.2102], ["O", 0.3157, 0.4158, 0.5575], ["Ga", 0.6032, 0.5165, 0.7737], ["Ga", 0.2111, 0.0959, 0.9528], ["O", 0.6217, 0.6504, 0.3604], ["Al", 0.6073, 0.2232, 0.8186], ["O", 0.8416, 0.3453, 0.0887], ["O", 0.3997, 0.5944, 0.4223], ["O", 0.4641, 0.5165, 0.8533], ["Ga", 0.0368, 0.5157, 0.9962], ["O", 0.7431, 0.5936, 0.7551], ["O", 0.8514, 0.0791, 0.0148], ["Ga", 0.7945, 0.3136, 0.7291], ["Ga", 0.8101, 0.3219, 0.2492], ["Ga", 0.0868, 0.4441, 0.7237], ["O", 0.181, 0.2394, 0.1744], ["O", 0.7278, 0.1679, 0.742], ["Ga", 0.9214, 0.8307, 0.6931], ["O", 0.5568, 0.7574, 0.575], ["O", 0.2679, 0.7473, 0.837]]}, "run_times": ["r²SCAN and HSE06 on the channel in our DFT code, 2 runs (3 to 12 atoms): 17 to 235 s each on 16 vCPUs (AMD EPYC, Intel Xeon).", "melt, quench and vibrations of the glass with PET-MAD, 6 runs (125 atoms): 2,249 to 2,821 s each on 4 vCPUs (AMD EPYC).", "r²SCAN relaxation of the glass in our DFT code, 6 runs (125 atoms): 115 to 425 s each on 16 vCPUs (AMD EPYC, Intel Xeon).", "levels of the glass in our DFT code, once with HSE06 and twice with dielectric-dependent PBE0, 6 runs (125 atoms): 427 to 849 s each on 16 vCPUs (AMD EPYC, Intel Xeon).", "melt and quench of the film with PET-MAD, 16 runs (187 atoms): 1,332 to 4,235 s each on 4 vCPUs (AMD EPYC, Intel Xeon).", "relaxation of the sheet on the film with PET-MAD and D3, 16 runs (223 atoms): 534 to 2,017 s each on 4 vCPUs (AMD EPYC).", "r²SCAN+rVV10 relaxation of the stack in our DFT code, 16 runs (223 atoms): 117 to 391 s each on 16 vCPUs (AMD EPYC, Intel Xeon)."]}